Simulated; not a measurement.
{"formula": "La3Ga5Al6", "space_group": "Pmmn", "property": "plasma frequency and Fermi velocity", "method": {"name": "r²SCAN", "program": "The DFT code and BoltzTraP2 26.3.1", "known_error": "In our tests on 28 metals, its plasma frequencies missed the measured ones by 13% in the median and were mostly too high, most of all in the magnets Fe and FeSn, at 1.7 and 2.6 times the measured."}, "notes": ["BoltzTraP2 interpolated the bands from 8033 irreducible k-points. The sums over the Fermi surface are at 300 K, without spin–orbit coupling. The plasma frequency is Drude's, unscreened. All electrons are taken to have one mean free path λ, which isn't calculated. Correlations that make electrons heavier are left out."], "caution": "The crystal's structure or ground state is in some doubt; see the notes after the results.", "structure": {"origin_choice": 2, "cell": {"a": 4.271, "b": 12.876, "c": 10.693}, "sites": [["La", "2a", 0.25, 0.25, 0.2436], ["La", "4e", 0.25, 0.5857, 0.2495], ["Ga", "2a", 0.25, 0.25, 0.6486], ["Ga", "4e", 0.25, 0.1116, 0.982], ["Ga", "4e", 0.25, 0.5812, 0.6435], ["Al", "2b", 0.25, 0.75, 0.0176], ["Al", "2b", 0.25, 0.75, 0.5036], ["Al", "4e", 0.25, 0.0859, 0.4988], ["Al", "4e", 0.25, 0.5755, 0.8844]], "relaxed_in": "r²SCAN", "starting_structure": "a calculated one from the Alexandria database"}, "values": {"plasma_frequency_eV": 2.78, "rms_fermi_velocity_1e5_m_per_s": 4.58, "resistivity_times_mean_free_path_1e-16_ohm_m2": 32.5, "lowest_plasma_frequency_eV": 1.99, "highest_plasma_frequency_eV": 3.11, "resistivity_times_mean_free_path_along_best_axis_1e-16_ohm_m2": 26.0, "resistivity_times_mean_free_path_along_worst_axis_1e-16_ohm_m2": 51.5}, "ground_state": {"method": "r²SCAN", "program": "dft", "energy_above_hull_meV_per_atom": 36, "magnetic_order": "none"}, "notes_on_the_results": {"notes": ["The plasma frequency is 3.11 eV along a, 3.09 along b and 1.99 along c, with a root mean square of 2.78. On their own k-mesh, these sums have 0.30 states per eV and atom at the Fermi level.", "The resistivity times λ is 26.0 × 10⁻¹⁶ Ω m² along a, 29.0 along b and 51.5 along c, with a harmonic mean of 32.5.", "The remaining notes are on the crystal's structure and ground state.", "The crystal's relaxation moved far from the starting structure."]}, "run_times": {"this_property": ["r²SCAN single point with band energies, 22 runs (28 atoms, 84 k-points): from 16 s (bands at 36 k-points) to 6.2 min (bands at 1,004 k-points) on 16 vCPUs, summing to 49 min.", "BoltzTraP2, band interpolation and Boltzmann transport, 6 runs (28 atoms): from 2 s (11 bands, 36 irreducible k-points) to 53 s (12 bands, 2,970 irreducible k-points) on 4 vCPUs (AMD EPYC), summing to 72 s.", "BoltzTraP2, band interpolation and Boltzmann transport (28 atoms, 12 bands, 8,033 irreducible k-points): 3.9 min on 32 vCPUs (AMD EPYC).", "Together these used 15 vCPU-hours."]}}